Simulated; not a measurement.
{"formula": "Tl2Sr2NpO6", "space_group": "C2/m", "property": "refractive index and optical absorption", "method": {"name": "r²SCAN by independent particles, moved to HSE06's gap, without excitons, local fields, phonons or spin–orbit coupling", "program": "dft", "known_error": "We have no test on magnets, and in our tests on 54 other crystals with direct gaps over 1.2 eV, it missed the refractive index measured below the gap by 3% on average."}, "notes": ["In a magnet one shift for all transitions is crude, and those within an ion's own shell, which colour many such crystals, are missing. With Tl and Np, spin–orbit coupling could lower the edge by anything from almost nothing to about 1.2 eV, and no value from this spectrum is corrected for that. If p, d or f levels of Tl and Np form a band edge, spin–orbit coupling mixes them, which can brighten a weak or forbidden transition, though not one that parity forbids, and can shrink the spread between polarisations. r²SCAN misplaces the f levels of Np, so the transitions from or to them are unreliable.", "Spin–orbit coupling, which is left out, splits a partly filled f shell, and may change the gap and this spectrum markedly.", "The onsets share the error of HSE06's gap. We have no test on such magnets, and in our tests on four magnetic dioxides of actinides HSE06 missed the measured gap by 0.3 eV on average.", "Coordinates of k are in the reciprocal axes of the conventional cell.", "The remaining notes are on the crystal's structure and ground state.", "A partly filled 5f shell has several states in r²SCAN, and a calculation can end in one that is up to 0.1 eV per atom above the lowest, with another gap and another ranking of the magnetic orders.", "The ground state's moments on neptunium are the spins alone, without the orbital moments that spin–orbit coupling brings. The real moments on neptunium, and their order, may be quite different, or they may vanish.", "r²SCAN puts the filled 5f levels of neptunium too high and the empty ones too low, so the real gap may be much wider than r²SCAN's, as it was by 1.5 to 2 eV in our tests of three dioxides.", "With spin–orbit coupling a gap in r²SCAN is usually too narrow, so it needn't be nearer the real one than the gap without.", "r²SCAN can choose the wrong magnetic order, or give one to a crystal that really has none."], "caution": "Some of these results are doubtful; see the notes after them.", "structure": {"cell": {"a": 6.358, "b": 10.729, "c": 6.602, "beta": 107.34}, "sites": [["Tl", "4g", 0, 0.1623, 0], ["Sr", "4h", 0, 0.3368, 0.5], ["Np", "2c", 0, 0, 0.5], ["O", "4i", 0.2131, 0, 0.3029], ["O", "8j", 0.193, 0.141, 0.6657]], "relaxed_in": "r²SCAN", "starting_structure": "a calculated one from the Alexandria database"}, "values": {"refractive_index_at_long_wavelengths": 2.05, "electronic_permittivity": 4.2, "refractive_index_at_589_nm": 2.11, "refractive_index_at_589_nm_by_polarisation": {"at 33° from a": 2.08, "at 50° from c": 2.11, "along b": 2.15}, "birefringence_at_long_wavelengths": 0.068, "birefringence_at_589_nm": 0.077, "abbe_number": 22, "onset_of_direct_absorption_at_1_per_μm_eV": 4.29, "onset_above_band_gap_eV": 1.02, "onset_of_direct_absorption_at_10_per_μm_eV": 4.67, "direct_absorption_at_589_nm_per_μm": 0, "efficiency_of_an_ideal_solar_cell_0.5_μm_thick_by_direct_absorption_percent": 0.2}, "ground_state": {"method": "r²SCAN", "program": "dft", "energy_above_hull_meV_per_atom": 85, "magnetic_order": "ferromagnetic", "kind_of_order_is_decided_in_this_method": false}, "notes_on_the_results": {"notes": ["Every transition is moved up by 1.44 eV, which makes the least direct gap 3.55 eV, as in HSE06. The band gap in HSE06 is 3.27 eV, and without phonons nothing is absorbed between the two.", "The transition across r²SCAN's least direct gap, at the zone-boundary point k = (0, 0, 0.5), is forbidden or nearly so: its Kane energy 2|p|²/m is under 0.01 eV. The first transition at that point whose mean Kane energy is 1 eV or more lies 1.98 eV higher.", "Direct absorption that is under 1 per μm, but can still matter in a thick piece, begins at the least direct gap of 3.55 eV.", "Some polarisation reaches 1 per μm at 3.65 eV, but from 3.72 to 4.05 eV none does, and only at 4.32 eV do they all. The first polarisation lies at 15° from c and the last at 5° from c, 19° apart. In between, the strongest absorption falls back to 0.19 per μm, at 3.84 eV.", "Up to 11 eV, the mean ε₂, smoothed by 0.1 eV, has peaks of 5.5 at 5.5 eV and 5.8 at 7.4 eV.", "A weaker band lies below the main absorption, and the onset at 1 per μm may be either's.", "The remaining notes are on the crystal's structure and ground state.", "The magnetic order is undecided, since the lowest states are too close to rank with confidence."]}, "run_times": {"this_property": ["HSE06 single point with band energies, 2 runs (11 atoms, 36 k-points, bands at 4 k-points, spin-polarised): 2.3 to 2.5 min each on 16 vCPUs (Intel Xeon).", "PBEsol+U single point, 2 runs (11 atoms, 18 k-points, spin-polarised): 10 to 29 s each on 4 vCPUs (Intel Xeon).", "PBEsol+U search for the lowest filling of the orbitals (11 atoms, 18 k-points, spin-polarised, light settings): 4.0 min on 4 vCPUs (Intel Xeon).", "r²SCAN single point with independent-particle optics, 2 runs (11 atoms, 192 k-points, spin-polarised): 35 s (1 k-point for the optics, 40 empty bands) and 4.7 min (65 empty bands, k·p interpolation between the k-points) on 16 vCPUs (Intel Xeon).", "Together these used 3.0 vCPU-hours."]}}